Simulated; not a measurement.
{"formula": "K2PuO2Cl4", "space_group": "C2/m", "property": "effective masses", "method": {"name": "r²SCAN+rVV10 without spin–orbit coupling or phonons, as the bare bands' conductivity masses, averaged over each edge's carriers at 300 K", "program": "The DFT code and BoltzTraP2 26.3.1", "known_error": "We have no test on magnets or on bands as narrow as its electrons', whose masses depend strongly on the functional, and whose real carriers often hop as small polarons."}, "notes": ["A carrier's mass is the harmonic mean over directions.", "The distance to the next band is the least at one k-point, among the states within 0.1 eV of the edge.", "A density-of-states mass is that of one band with both spins which would hold as many carriers.", "The moments are held in their order, which a real crystal may have lost at 300 K. Another order, even of nearly the same energy, can halve or double a heavy mass.", "Values are capped at 50 mₑ. A heavier mass is only rough, and the interpolation's noise can make it far too light.", "In reality an actinide's 5f bands are much changed by spin–orbit coupling and by correlation, which are left out, so the figures for any edge that is made of them are only a rough guide.", "Coordinates of k are in the reciprocal axes of the conventional cell.", "The remaining notes are on the crystal's structure and ground state.", "A partly filled 5f shell has several states in r²SCAN, and a calculation can end in one that is up to 0.1 eV per atom above the lowest, with another gap and another ranking of the magnetic orders.", "r²SCAN puts the filled 5f levels of plutonium too high and the empty ones too low, so the real gap may be much wider than r²SCAN's, as it was by 1.5 to 2 eV in our tests of three dioxides.", "r²SCAN+rVV10 can choose the wrong magnetic order, or give one to a crystal that really has none."], "caution": "Some of these results are doubtful; see the notes after them.", "structure": {"cell": {"a": 11.076, "b": 7.435, "c": 5.277, "beta": 85.48}, "sites": [["K", "4i", 0.3437, 0, 0.2852], ["Pu", "2a", 0, 0, 0], ["O", "4i", 0.1183, 0, 0.7633], ["Cl", "8j", 0.115, 0.2621, 0.2282]], "relaxed_in": "r²SCAN+rVV10", "starting_structure": "a calculated one, made by putting other elements into a structure from the Materials Project or the Crystallography Open Database and relaxing it with the learned potential PET-OMat"}, "values": {"electron_mass_mₑ": 13, "electron_masses_by_direction_mₑ": {"along b": 4.7, "along c": "over 50", "normal to the bc plane": "over 50"}, "electron_density_of_states_mass_mₑ": 11, "effective_density_of_conduction_states_at_300_K_per_cm3": 9.4e+20, "conduction_bottom_at": "zone-boundary point k = (0.5, 0.5, 0)", "distance_to_the_next_conduction_band_of_its_spin_eV": 0.15, "distance_to_the_conduction_bottom_of_the_other_spin_eV": 0.3, "hole_mass_mₑ": 2.4, "hole_masses_by_direction_mₑ": {"along b": 1.5, "at 27° from the normal to the ab plane": 2.4, "at 3° from [101]": 6.5}, "hole_density_of_states_mass_mₑ": 1.6, "effective_density_of_valence_states_at_300_K_per_cm3": 5.1e+19, "valence_top_at": "zone-boundary point k = (0, 0, 0.5)", "distance_to_the_next_valence_band_of_its_spin_eV": 0.45, "distance_to_the_valence_top_of_the_other_spin_eV": 0.53}, "ground_state": {"method": "r²SCAN+rVV10", "program": "dft", "energy_above_hull_meV_per_atom": 0, "magnetic_order": "ferromagnetic", "kind_of_order_is_decided_in_this_method": false}, "notes_on_the_results": {"notes": ["Electrons, whose edge lies at the zone-boundary point k = (0.5, 0.5, 0): 4.65 mₑ along b, 63 along c and 640 normal to the bc plane, with a harmonic mean of 12.9. Their density-of-states mass, that of one band with both spins which would hold as many carriers as all their valleys do, is 11.2 mₑ. At the edge's own wavevector, the next band of its spin lies 0.31 eV higher. Among the states within 0.1 eV of the edge, that vertical distance falls to about 0.15 eV. The other spin's edge lies about 0.30 eV higher.", "The gap of these bands, 1.23 eV, is well under HSE06's, 2.62, so their edges may be other states than the real ones, or have other shapes.", "The remaining notes are on the crystal's structure and ground state.", "The ground state's moments on plutonium are the spins alone, without the orbital moments that spin–orbit coupling brings. The real moments on plutonium, and their order, may be quite different, or they may vanish.", "The magnetic order is undecided, since the lowest states are too close to rank with confidence.", "The gap depends on the order: in r²SCAN+rVV10 and on the same k-points, another state, with opposed spins and no net moment, has a gap that is 0.06 eV wider."]}, "run_times": {"this_property": ["r²SCAN+rVV10 single point with band energies, 6 runs (9 atoms, 192 k-points, spin-polarised): from 16 s (bands at 14 k-points) to 56 s (bands at 297 k-points) on 16 vCPUs, summing to 3.9 min.", "BoltzTraP2, band interpolation and Boltzmann transport (9 atoms, 5 bands, 347 irreducible k-points): 4 s on 4 vCPUs (AMD EPYC).", "Together these used 63 vCPU-minutes."]}}